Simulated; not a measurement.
{"formula": "TiCu6Zn", "space_group": "C2/m", "property": "plasma frequency and Fermi velocity", "method": {"name": "r²SCAN", "program": "The DFT code and BoltzTraP2 26.3.1", "known_error": "In our tests on 28 metals, its plasma frequencies missed the measured ones by 13% in the median and were mostly too high, most of all in the magnets Fe and FeSn, at 1.7 and 2.6 times the measured."}, "notes": ["BoltzTraP2 interpolated the bands from 608 irreducible k-points. The sums over the Fermi surface are at 300 K, without spin–orbit coupling. The plasma frequency is Drude's, unscreened. All electrons are taken to have one mean free path λ, which isn't calculated. Correlations that make electrons heavier are left out."], "values": {"plasma_frequency_eV": 3.98, "rms_fermi_velocity_1e5_m_per_s": 4.64, "resistivity_times_mean_free_path_1e-16_ohm_m2": 15.6, "lowest_plasma_frequency_eV": 2.86, "highest_plasma_frequency_eV": 4.93, "resistivity_times_mean_free_path_along_best_axis_1e-16_ohm_m2": 9.77, "resistivity_times_mean_free_path_along_worst_axis_1e-16_ohm_m2": 28.2}, "structure": {"cell": {"a": 8.198, "b": 3.677, "c": 7.246, "beta": 116.11}, "sites": [["Ti", "2a", 0, 0, 0], ["Cu", "4i", 0.2492, 0, 0.3793], ["Cu", "4i", 0.2518, 0, 0.8724], ["Cu", "4i", 0.4957, 0, 0.2522], ["Zn", "2c", 0, 0, 0.5]], "relaxed_in": "r²SCAN", "starting_structure": "a calculated one from the Alexandria database"}, "ground_state": {"method": "r²SCAN", "program": "dft", "energy_above_hull_meV_per_atom": 18, "magnetic_order": "none"}, "notes_on_the_results": {"notes": ["The plasma frequency is 4.93 eV along b, 3.86 at 11° from a and 2.86 at 11° from the normal to the ab plane, with a root mean square of 3.98. On their own k-mesh, these sums have 0.34 states per eV and atom at the Fermi level.", "The resistivity times λ is 9.77 × 10⁻¹⁶ Ω m² along b, 18.2 at 6° from a and 28.2 at 6° from the normal to the ab plane, with a harmonic mean of 15.6."]}, "run_times": {"this_property": ["r²SCAN single point with band energies, 3 runs (8 atoms, 480 k-points): from 9 s (bands at 216 k-points) to 20 s (bands at 320 k-points) on 16 vCPUs (Intel Xeon), summing to 43 s.", "BoltzTraP2, band interpolation and Boltzmann transport, 2 runs (8 atoms, 5 bands): 6 s (608 irreducible k-points) and 7 s (216 irreducible k-points) on 4 vCPUs (AMD EPYC).", "Together these used 12 vCPU-minutes."]}}